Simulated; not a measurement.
{"formula": "Gd2AlSiI2", "space_group": "P3m1", "property": "relaxed structure and formation energy", "method": {"name": "r²SCAN+rVV10", "program": "dft", "known_error": "On layered crystals in our tests, it missed measured formation enthalpies by 0.08 eV per atom and volumes by 1.9% on average. Its competing phases and elements may have used any of our builds. Put on one zero, their energies agreed within 0.13 meV per atom in nine of ten, but about one magnetic run in fifty ended in another state."}, "notes": ["The values with spin–orbit coupling rest on a further run, with no atom moved and the spins started along c. All the others leave it out.", "The hull is built from a list of measured and predicted phases of these elements, in the same method. Most of those were relaxed by a learned potential and then loosely by DFT, which in a few left the potential's cell as it was.", "The states at the Fermi level are averaged over about 0.1 eV.", "A label such as Gd1 counts that element's sites, in the structure's order.", "Our list of phases has no other structure of this formula, so none was compared.", "Without a U, r²SCAN+rVV10 can turn an insulating oxide or halide with moments into a metal."], "caution": "Some of these results are doubtful; see the notes after them.", "values": {"formation_energy_eV_per_atom": -1.134, "energy_above_hull_meV_per_atom": 0, "cohesive_energy_eV_per_atom": 4.48, "band_gap_eV": 0.0, "states_at_fermi_level_per_eV_per_atom": 0.24, "unenhanced_sommerfeld_coefficient_mJ_per_K2_per_mol_of_atoms": 0.56, "density_g_per_cm3": 6.0, "volume_Å3_per_atom": 28.73, "magnetic_order": "antiferromagnetic", "kind_of_order_is_decided_in_this_method": true, "net_moment_μB_per_formula_unit": 0.0, "formation_energy_with_spin_orbit_eV_per_atom": -1.126, "band_gap_with_spin_orbit_eV": 0.0, "states_at_fermi_level_with_spin_orbit_per_eV_per_atom": 0.24, "dimensions_of_bonding": 2, "is_polar": true, "nearest_neighbours_Å": {"Al–Si": 2.42, "Gd–Si": 3.02, "Gd–Al": 3.04, "Gd–I": 3.14}, "neighbours": {"Gd1": "3 Al at 3.04 Å, 3 I at 3.14 Å and 3 Si at 3.25 Å", "Gd2": "3 Si at 3.02 Å, 3 I at 3.15 Å and 3 Al at 3.23 Å", "Al": "3 Si at 2.42 Å and 6 Gd (3 at 3.04 and 3 at 3.23 Å)", "Si": "3 Al at 2.42 Å and 6 Gd (3 at 3.02 and 3 at 3.25 Å)", "I1": "3 Gd at 3.15 Å [IGd₃ trigonal pyramid]", "I2": "3 Gd at 3.14 Å [IGd₃ trigonal pyramid]"}, "lowest_mixture_of_other_formulas": [{"formula": "Gd2SiI2", "space_group": "P-3m1", "share_of_atoms": 0.333, "formation_energy_eV_per_atom": -1.294, "structure_is_from": "OQMD"}, {"formula": "GdAlSi", "space_group": "I4_1md", "share_of_atoms": 0.3, "formation_energy_eV_per_atom": -0.676, "structure_is_from": "the Materials Project"}, {"formula": "GdI3", "space_group": "R-3", "share_of_atoms": 0.267, "formation_energy_eV_per_atom": -1.594, "structure_is_by_analogy": true}, {"formula": "GdAl2", "space_group": "Fd-3m", "share_of_atoms": 0.1, "formation_energy_eV_per_atom": -0.577, "structure_is_from": "the Materials Project"}], "energy_above_that_mixture_meV_per_atom": -17}, "structure": {"cell": {"a": 4.152, "c": 11.549}, "sites": [["Gd", "1a", 0, 0, 0], ["Gd", "1a", 0, 0, 0.3498], ["Al", "1b", "1/3", "2/3", 0.1617], ["Si", "1c", "2/3", "1/3", 0.1901], ["I", "1b", "1/3", "2/3", 0.5264], ["I", "1c", "2/3", "1/3", 0.8237]], "relaxed_in": "r²SCAN+rVV10", "before_relaxation": {"source": "a calculated one from the Open Quantum Materials Database", "space_group": "P3m1", "cell": {"a": 4.172, "c": 12.074}, "sites": [["Gd", "1a", 0, 0, 0], ["Gd", "1a", 0, 0, 0.3347], ["Al", "1b", "1/3", "2/3", 0.1548], ["Si", "1c", "2/3", "1/3", 0.1822], ["I", "1b", "1/3", "2/3", 0.5039], ["I", "1c", "2/3", "1/3", 0.8305]]}}, "notes_on_the_results": {"notes": ["DFT reaches this structure both by itself and after a learned potential has taken the relaxation's first steps. No distortion of lower symmetry was looked for, except any that an order of spins or orbitals brings, so the crystal may be unstable against one.", "Through its 3 I, each Gd shares corners with 6 Gd (Gd–I–Gd 83°). That count leaves out Al and Si.", "The strongest bonds, judged by their lengths, form layers, and the shortest contact between those is I–I at 4.19 Å.", "The formation energy is relative to ferromagnetic hcp Gd, fcc Al, diamond Si and solid I₂.", "Its electrons could fill whole bands, but these overlap the next by at least 1.40 eV.", "r²SCAN+rVV10 can choose the wrong magnetic order in a metal."]}, "run_times": {"relaxation_and_ground_state": ["The learned potential PET-OMat, first guess at the structure, which DFT may not use (6 atoms): 8 s on 4 vCPUs (AMD EPYC).", "r²SCAN+rVV10 single point, 6 runs (6 atoms, spin-polarised): from 17 s (225 k-points, light settings) to 26 s (288 k-points, light settings) on 4 vCPUs (Intel Xeon), summing to 2.1 min.", "r²SCAN+rVV10 single point, 11 runs (spin-polarised, light settings): from 7 s (12 atoms, 144 k-points) to 54 s (24 atoms, 72 k-points) on 16 vCPUs, summing to 3.7 min.", "r²SCAN+rVV10 relaxation, 7 runs (spin-polarised): from 17 s (6 atoms, 144 k-points, 5 steps) to 1.8 min (12 atoms, 288 k-points, 4 steps) on 16 vCPUs (Intel Xeon), summing to 5.8 min.", "r²SCAN+rVV10 single point with band energies (12 atoms, 288 k-points, bands at 195 k-points, spin-polarised): 2.2 min on 16 vCPUs (Intel Xeon).", "r²SCAN+rVV10 single point with density of states (12 atoms, 72 k-points, 576-point k-mesh for the density of states, spin-polarised): 20 s on 16 vCPUs (AMD EPYC).", "r²SCAN+rVV10+SOC single point with density of states (12 atoms, 72 k-points, 576-point k-mesh for the density of states): 2.7 min on 16 vCPUs (Intel Xeon).", "Together these used 4.1 vCPU-hours."]}}